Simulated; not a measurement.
{"formula": "Cu2AuSi", "space_group": "Pnma", "property": "electric field gradients and quadrupole couplings", "method": {"name": "r²SCAN", "program": "dft", "known_error": "These runs use's own PAW data, which differ from the ground state's."}, "notes": ["The gradients are for atoms at rest. Vzz is the tensor's principal value of largest size. A coupling is the size of eQVzz/h, for the isotope's tabulated quadrupole moment Q (Stone, IAEA, INDC(NDS)-0833, 2021).", "Spin–orbit coupling is left out, which can move the gradients at and beside Au. In our tests it moved some heavy elements' by next to nothing, and Bi's in Bi₂Se₃ by over half."], "caution": "Some of these results are doubtful; see the notes after them.", "values": {"sites": {"Cu": {"Vzz_1e21_V_per_m2": 1.02, "asymmetry": 0.51, "isotope": "63Cu", "quadrupole_coupling_size_MHz": 5.42, "highest_NQR_line_MHz": 2.82}, "Au": {"Vzz_1e21_V_per_m2": -15.3, "asymmetry": 0.6, "Vzz_axis": "at 15° to its shortest bond (to Si)", "isotope": "197Au", "quadrupole_coupling_size_MHz": 202, "highest_NQR_line_MHz": 107}, "Si": {"Vzz_1e21_V_per_m2": 2.99, "asymmetry": 0.81}}}, "structure": {"cell": {"a": 7.013, "b": 7.152, "c": 4.486}, "sites": [["Cu", "8d", 0.1631, 0.0654, 0.089], ["Au", "4c", 0.0133, 0.25, 0.5841], ["Si", "4c", 0.3599, 0.25, 0.422]], "relaxed_in": "r²SCAN", "starting_structure": "a calculated one from the Alexandria database"}, "ground_state": {"method": "r²SCAN", "program": "dft", "energy_above_hull_meV_per_atom": 57, "magnetic_order": "none"}, "notes_on_the_results": {"notes": ["By Löwdin's projections in the DFT code, Au's d orbitals hold 9.65 electrons, and dxy + dx²−y² − (dxz + dyz)/2 − dz² is +0.10, with z along the axis of Vzz. These counts move charge from anions to cations, so they compare only between sites with like neighbours, and to about 0.03 electron. A positive imbalance makes Vzz more positive, but uneven p orbitals, which aren't counted, often outweigh it.", "The gradient at Au is less sure than the known error says. Those of linear gold(I) were 11 to 38% too small, and those of square-planar gold(III) up to 1.9 mm/s off, most of all where the measured one is near zero.", "At Cu and Si, a coarser mesh of k-points may change the gradient by up to a quarter, or by 0.04 × 10²¹ V/m² where it is small.", "Where the asymmetry is near 1, Vzz's sign and axis say little."]}, "run_times": {"this_property": ["r²SCAN single point with electric field gradients (16 atoms, 840 k-points): 2.6 min on 4 vCPUs (Intel Xeon).", "r²SCAN single point with electric field gradients on a coarser k-mesh as a check (16 atoms, 400 k-points): 39 s on 4 vCPUs (Intel Xeon).", "r²SCAN single point (16 atoms, 400 k-points): 27 s on 16 vCPUs (Intel Xeon).", "Together these used 20 vCPU-minutes."]}}